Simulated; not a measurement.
{"material": "amorphous Ga₂₉Ge₂₆Te₄₅", "family": "infrared chalcogenide glasses", "design": {"base": "Te", "second": "Ga", "second_percent": 29, "third": "Ge", "third_percent": 26, "fourth": null, "fourth_percent": 0}, "nominal_atomic_percent": {"Ga": 29.0, "Ge": 26.0, "Te": 45.0}, "method": "One cell of this glass, which learned potentials quenched from the melt and DFT then relaxed. One cell's values scatter about the glass's. The melts were cooled under a load, which was chosen to bring six trial glasses near their measured densities. So fast a quench leaves more disorder than a real glass has, and the composition may really crystallise or unmix. VASP then calculated the cells in r²SCAN+rVV10 at one k-point, without spin. A cell counts as relaxed if no force is over 0.15 eV/Å. A learned potential proposes how the ions follow a strain or a field, and directions in which it slides are pinned. That can leave one cell's modulus a fifth too high. The moduli are Voigt's averages, an upper bound. Neighbours are counted within 0.4 Å of the sum of their covalent radii but not across four-membered rings, and their means are over the atoms. The mean bond length averages each kind of bond's median. The formation energy is from the elements' crystals and molecules, whose runs had their own cutoff and k-meshes, with no correction. The electrons' responses are plain r²SCAN's. The spectrum is of independent electrons on a finer mesh, with the empty bands raised by HSE06's shift. Tauc's line is fitted where α is 100,000 to 400,000 per cm. The index is at 1550 nm, from that spectrum alone. The index leaves out the defects' absorption, below the Tauc gap or under 0.25 eV in r²SCAN. A nearly gapless cell's index can be a fifth from the others'.", "check_against_measurements": {"summary": "Against measurements on chalcogenide films and glasses, this method's mean error, and its root-mean-square error in a change, were: density 3% low and 4% (32 cases, and 1 with no value); Young's modulus 14% low and 20% (32 cases); index 7% high and 11% (18 cases); dielectric constant κ 4% high and 24% (8 cases, and 2 with no value); Tauc gap 22% low and 29% (27 cases). Over amorphous materials of all sorts, they were 1% high and 2% for 50 bond lengths, and 1% high and 13% for 53 coordination numbers. Between like materials the Tauc gap did no better than predicting no change. There were too few cases to judge dielectric constant κ. No formation energy or thermal conductivity was compared.", "properties": {"density": {"bar": "met", "least_change_taken_as_resolved": "10%"}, "Young's modulus": {"bar": "missed, with an error in a change of 20%, against a bar of 13% and 44% for predicting no change", "least_change_taken_as_resolved": "22%"}, "refractive index": {"bar": "missed, with an error in a change of 11%, against a bar of 3.5% and 22% for predicting no change", "least_change_taken_as_resolved": "13%"}, "mean bond length": {"bar": "missed, with an error in a change of 2.7% among films, against a bar of 2% and 22% for predicting no change", "least_change_taken_as_resolved": "4%"}, "mean coordination number": {"bar": "missed, with an error in a change of 13% (15% among films), against a bar of 10% and 69% for predicting no change", "least_change_taken_as_resolved": "17%"}}, "failed": {"Tauc gap, between like materials": "an error in a change of 29%, against a bar of 9% and 24% for predicting no change"}}, "atoms_in_the_cell": {"Ga": 28, "Ge": 25, "Te": 44}, "density_g_per_cm3": 5.485, "youngs_modulus_gpa": 44.119, "mean_coordination": 3.381, "mean_bond_length_angstrom": 2.642, "formation_energy_ev_per_atom": -0.127, "bulk_modulus_gpa": 29.671, "shear_modulus_gpa": 17.617, "failures": [], "structure_from_the_learned_potential": {"cubic_cell_side_angstrom": 14.242, "positions_angstrom": {"Ga": [[2.279, 4.527, 0.636], [4.664, 0.483, 4.378], [0.455, 12.767, 10.78], [13.104, 9.343, 3.218], [7.19, 10.735, 12.58], [0.501, 5.681, 1.732], [10.414, 7.057, 5.186], [11.088, 6.8, 9.075], [9.313, 7.477, 1.353], [2.843, 4.013, 4.559], [13.777, 4.254, 9.784], [11.944, 0.922, 8.683], [14.07, 8.865, 7.784], [5.144, 4.157, 9.625], [12.293, 0.682, 12.91], [7.679, 4.505, 11.705], [1.09, 12.882, 5.194], [2.41, 6.793, 10.93], [3.789, 9.317, 13.642], [3.422, 12.919, 1.973], [0.124, 1.962, 3.258], [9.996, 10.132, 9.846], [6.557, 11.227, 7.947], [10.744, 3.355, 0.834], [9.096, 13.292, 10.959], [4.312, 7.074, 3.493], [9.72, 10.848, 3.812], [8.761, 3.738, 13.744]], "Ge": [[13.826, 2.575, 13.372], [2.042, 9.919, 8.236], [2.668, 4.806, 12.452], [7.091, 14.025, 1.604], [4.172, 12.453, 10.562], [4.63, 4.343, 6.247], [6.497, 7.904, 4.474], [8.04, 3.778, 3.48], [5.772, 9.476, 6.32], [11.179, 13.979, 5.165], [3.966, 8.323, 7.617], [7.964, 7.023, 11.792], [13.034, 12.389, 6.031], [12.951, 9.835, 5.729], [2.113, 10.956, 10.449], [12.043, 0.935, 3.119], [7.982, 1.382, 14.092], [2.714, 11.62, 6.595], [0.997, 3.239, 11.5], [3.866, 10.253, 4.921], [6.349, 12.668, 13.802], [0.522, 8.167, 1.734], [2.035, 8.968, 12.006], [7.623, 1.195, 7.993], [1.924, 0.949, 8.178]], "Te": [[11.902, 5.807, 6.814], [7.695, 3.863, 9.045], [8.029, 5.895, 5.332], [8.789, 13.14, 4.574], [2.143, 1.17, 5.031], [8.596, 7.902, 9.295], [6.336, 8.442, 13.574], [5.032, 3.614, 12.189], [12.803, 12.686, 8.712], [13.845, 2.477, 7.775], [4.321, 4.644, 2.38], [4.81, 6.83, 9.69], [3.093, 3.431, 8.248], [10.596, 1.272, 10.93], [1.432, 1.915, 0.862], [10.165, 7.608, 13.128], [12.822, 4.847, 0.001], [10.461, 0.548, 0.599], [6.863, 0.216, 11.849], [10.875, 3.392, 3.471], [0.269, 4.541, 4.145], [9.011, 12.223, 8.457], [9.776, 11.136, 12.34], [13.304, 12.579, 12.931], [2.728, 6.978, 5.655], [11.387, 4.789, 10.662], [0.792, 6.397, 8.814], [14.104, 8.887, 13.522], [10.332, 9.546, 6.074], [7.815, 9.379, 2.63], [11.486, 7.098, 2.807], [5.25, 12.187, 3.785], [6.274, 2.09, 5.723], [3.091, 8.927, 1.96], [4.575, 13.127, 7.815], [10.165, 1.649, 6.872], [7.648, 5.431, 1.292], [3.779, 12.091, 13.705], [11.708, 11.323, 2.241], [12.401, 9.004, 9.891], [4.704, 1.054, 1.755], [0.976, 12.4, 2.618], [5.813, 10.3, 10.339], [2.003, 0.814, 10.937]]}}, "structure_relaxed_by_dft": {"cubic_cell_side_angstrom": 14.162, "positions_angstrom": {"Ga": [[2.28, 4.535, 0.672], [4.598, 0.47, 4.34], [0.535, 12.665, 10.787], [13.059, 9.376, 3.194], [7.193, 10.726, 12.505], [0.507, 5.657, 1.8], [10.254, 7.021, 5.143], [11.062, 6.784, 9.066], [9.261, 7.512, 1.336], [2.779, 4.181, 4.657], [13.691, 4.191, 9.752], [11.883, 0.893, 8.711], [13.985, 8.775, 7.729], [5.147, 4.053, 9.668], [12.265, 0.641, 12.932], [7.867, 4.384, 11.565], [1.049, 12.789, 5.133], [2.391, 6.712, 10.805], [3.8, 9.221, 13.483], [3.355, 12.803, 1.923], [0.13, 1.905, 3.265], [9.975, 10.099, 9.818], [6.584, 11.158, 7.9], [10.695, 3.385, 0.853], [8.975, 13.267, 10.847], [4.278, 7.073, 3.415], [9.581, 10.83, 3.815], [8.67, 3.674, 13.746]], "Ge": [[13.713, 2.594, 13.306], [2.029, 9.855, 8.134], [2.688, 4.791, 12.397], [6.976, 13.977, 1.597], [4.243, 12.368, 10.449], [4.672, 4.245, 6.275], [6.43, 7.9, 4.408], [7.896, 3.715, 3.297], [5.768, 9.436, 6.273], [11.096, 13.848, 5.184], [3.963, 8.259, 7.547], [7.988, 6.931, 11.741], [12.954, 12.278, 6.031], [12.852, 9.734, 5.706], [2.166, 10.863, 10.345], [11.918, 0.969, 3.163], [7.96, 1.304, 13.973], [2.697, 11.539, 6.492], [1.01, 3.2, 11.456], [3.866, 10.156, 4.849], [6.276, 12.652, 13.695], [0.513, 8.13, 1.719], [2.02, 8.879, 11.871], [7.538, 1.123, 7.999], [1.91, 0.865, 8.18]], "Te": [[11.776, 5.79, 6.772], [7.673, 3.861, 8.906], [7.896, 5.815, 5.226], [8.656, 13.135, 4.55], [2.069, 1.106, 5.039], [8.566, 7.866, 9.248], [6.374, 8.384, 13.452], [5.084, 3.635, 12.233], [12.814, 12.612, 8.736], [13.769, 2.413, 7.75], [4.322, 4.578, 2.464], [4.796, 6.729, 9.617], [3.102, 3.357, 8.254], [10.553, 1.263, 10.955], [1.412, 1.903, 0.863], [10.15, 7.71, 13.054], [12.76, 4.896, 0.009], [10.422, 0.531, 0.705], [6.694, 0.234, 11.626], [10.744, 3.448, 3.499], [0.184, 4.479, 4.167], [9.025, 12.172, 8.357], [9.768, 11.174, 12.283], [13.331, 12.461, 12.954], [2.63, 7.05, 5.528], [11.333, 4.794, 10.69], [0.756, 6.318, 8.704], [14.002, 8.743, 13.361], [10.2, 9.504, 6.058], [7.714, 9.39, 2.556], [11.393, 7.097, 2.793], [5.242, 12.097, 3.689], [6.323, 2.052, 5.663], [3.064, 8.914, 1.871], [4.606, 13.025, 7.713], [10.122, 1.607, 6.877], [7.554, 5.524, 1.221], [3.722, 12.008, 13.551], [11.574, 11.314, 2.256], [12.393, 8.988, 9.886], [4.593, 1.069, 1.717], [0.872, 12.339, 2.529], [5.861, 10.213, 10.268], [2.053, 0.789, 10.962]]}}, "run_times": ["melt and quench on a learned NEP in LAMMPS, and an anneal on PET-MAD-S 1.6, 6 runs (97 to 103 atoms): 920 to 1,203 s each on 4 vCPUs (AMD EPYC).", "r²SCAN+rVV10 relaxation in VASP, 6 runs (97 to 103 atoms): 450 to 931 s each on 16 vCPUs (AMD EPYC, Intel Xeon).", "r²SCAN response to a field in VASP, 4 runs (97 to 103 atoms): 1,137 to 2,925 s each on 16 vCPUs (AMD EPYC, Intel Xeon).", "r²SCAN+rVV10 force constants in VASP, 4 runs (97 to 103 atoms): 474 to 1,434 s each on 16 vCPUs (AMD EPYC, Intel Xeon).", "r²SCAN+rVV10 elastic constants in VASP, 6 runs (97 to 103 atoms): 613 to 2,022 s each on 16 vCPUs (AMD EPYC).", "HSE06 levels in VASP, 4 runs (97 to 103 atoms): 127 to 374 s each on 16 vCPUs (AMD EPYC).", "r²SCAN optical spectrum in VASP, 4 runs (97 to 103 atoms): 311 to 694 s each on 16 vCPUs (AMD EPYC, Intel Xeon)."]}